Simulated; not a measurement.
{"formula": "Ge2O3", "space_group": "R-3", "property": "band gap", "method": {"name": "HSE06, without phonons or spin–orbit coupling, but for the values that name the coupling", "program": "dft", "known_error": "In our tests on 31 oxides and halides of Zn, Cd, Ga, In, Ge, Sn or Sb, HSE06's gap was nearly always narrower than the measured one, by 0.55 eV on average."}, "notes": ["HSE06's band edges were sought on its k-mesh, at points where the ground state's bands lie at or near their edges, and where its own levels pointed to a narrower gap. So a place that symmetry doesn't fix is usually taken from those bands, and is only rough.", "Coordinates of k are in the reciprocal axes of the conventional cell."], "values": {"band_gap_eV": 3.89, "gap_type": "indirect", "valence_top_at": "Γ", "conduction_bottom_at": "near k = (0.37, 0.22, 0.5)", "least_direct_gap_eV": 4.61, "least_direct_gap_at": "near k = (0.3, 0.26, 0.71)", "band_gap_with_spin_orbit_eV": 3.88}, "structure": {"cell": {"a": 4.837, "c": 19.571}, "sites": [["Ge", "6c", 0, 0, 0.1042], ["Ge", "6c", 0, 0, 0.3331], ["O", "18f", 0.0007, 0.3507, 0.053]], "relaxed_in": "r²SCAN+rVV10", "starting_structure": "a calculated one from the Open Quantum Materials Database"}, "ground_state": {"method": "r²SCAN+rVV10", "program": "dft", "energy_above_hull_meV_per_atom": 105, "band_gap_eV": 3.2, "magnetic_order": "none"}, "notes_on_the_results": {"notes": ["The gap with spin–orbit coupling is HSE06's, less the 0.01 eV that the coupling takes from the gap in r²SCAN on this structure."]}, "run_times": {"this_property": ["HSE06 single point with band energies (10 atoms, 49 k-points, bands at 3 k-points): 10 s on 16 vCPUs (AMD EPYC).", "r²SCAN single point, 2 runs (10 atoms): 4 s (81 k-points) and 7 s (320 k-points) on 4 vCPUs (AMD EPYC).", "r²SCAN single point with band energies, 3 runs (10 atoms, 81 k-points): from 6 s (bands at 33 k-points) to 8 s (bands at 99 k-points) on 4 vCPUs (AMD EPYC), summing to 20 s.", "r²SCAN+SOC single point with band energies (10 atoms, 81 k-points, with a search for the band edges over many further k-points): 7 s on 16 vCPUs (AMD EPYC).", "Together these used 6.6 vCPU-minutes.", "Of these, the runs added for a study of the band edges with spin–orbit coupling (methods run: r²SCAN, r²SCAN+SOC) used 3.9 vCPU-minutes.", "A calculation may also rest on runs that weren't added for it."]}}